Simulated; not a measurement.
{"formula": "VCoNiAl", "space_group": "F-43m", "property": "optical response and colour of a metal", "method": {"name": "r²SCAN", "program": "dft", "known_error": "In our tests on 21 metals, its reflectance near 633 nm missed the measured one by 4 percentage points in the median, but by 19 to 28 in copper, TiN and AuAl₂, and in an earlier test by 38 in VN."}, "notes": ["The spectrum is that of independent particles, without local fields or spin–orbit coupling. The free electrons' damping isn't calculated, but taken as 0.1 eV. The transitions between bands are smeared by 0.1 eV, and their lifetimes, which would smooth peaks and dips, are left out.", "A reflectance is a flat surface's at normal incidence, and the colour is that of its mirror reflection in daylight. They and ε are means over polarisations. The film is free-standing and has that mean ε, and the sunlight is AM1.5G. The sphere is far smaller than the wavelength, and a value for a range is a mean over photon energy. The dip is the lowest clear local minimum from 390 to 750 nm, and its place is only rough.", "These are the figures of the magnetic order that is given, and can change much with that order. The plasma energy and colour can be far off if the moments are false.", "The lowest plasmon is taken as the first energy at which ε₁ rises through zero with an ε₂ under 2, or under 5 if that zero is sharp. The strongest peak of energy loss can lie far higher. Over 8 eV ε₁ often grazes zero, so the plasmon can be many eV wide, and another zero could have counted. Its energy hasn't been tested against measurement.", "The remaining notes are on the crystal's structure and ground state.", "r²SCAN puts the magnetic metals Cr, Fe and Co too low in energy beside many of their compounds, so one that has been made can seem unstable, most of all where that element is among its competing phases.", "r²SCAN can give a metal moments that are too large, or that the real one lacks, and can choose the wrong order."], "values": {"unscreened_plasma_energy_of_free_electrons_eV": 3.28, "lowest_plasmon_eV": 16.85, "interband_onset_eV": null, "reflectance_percent": {"450 nm": 48, "550 nm": 55, "633 nm": 53, "650 nm": 52}, "permittivity_at_633_nm": {"ε1": 22, "ε2": 25}, "dip_in_reflectance": {"wavelength_nm": 440, "reflectance_percent": 48}, "interband_ε2": {"0.5 eV": 8.1, "0.75 eV": 11, "1 eV": 12, "1.25 eV": 15, "1.5 eV": 16, "2 eV": 27, "3 eV": 22, "5 eV": 5.8}, "colour_CIELAB": {"L*": 79, "a*": -4, "b*": 4, "C*": 6}, "sunlight_absorbed_by_an_opaque_piece_percent": 50, "daylight_through_a_10_nm_film_percent": 15, "absorption_of_a_small_sphere_in_water_um2_per_um3": {"400 to 700 nm": 8.4, "700 to 1350 nm": 3.0}, "mean_interband_ε2_from_800_to_2500_nm": 13}, "structure": {"cell": {"a": 5.765}, "sites": [["V", "4a", 0, 0, 0], ["Co", "4c", 0.25, 0.25, 0.25], ["Ni", "4d", 0.75, 0.75, 0.75], ["Al", "4b", 0.5, 0.5, 0.5]], "relaxed_in": "r²SCAN", "starting_structure": "a calculated one from the Alexandria database"}, "ground_state": {"method": "r²SCAN", "program": "dft", "energy_above_hull_meV_per_atom": 33, "magnetic_order": "ferromagnetic"}, "notes_on_the_results": {"notes": ["The mean ε₁ first rises through zero at 0.61 eV, but with an ε₂ of 14 that is too damped to count as a plasmon. The lowest zero that is sharp, or has little loss, is the plasmon at 16.85 eV.", "Up to 8 eV, the mean ε₂ of the transitions between bands has local peaks of 29 at 2.3 eV, 30 at 3.2 eV and 8.4 at 6.3 eV. It is already over 1 at 0.3 eV, the lowest energy that is looked at, so no onset is given. A clear window, in which it stays under 1 just above the plasmon, is looked for only where the plasmon lies under 5 eV.", "Between 0.5 and 5 eV, a small sphere of it in water absorbs with its most prominent peak at 2.68 eV, where its cross-section for each volume is 13 μm² per μm³ and ε is 3.4 + 19i. By 5 eV that cross-section has risen further, to 86. The sphere's plasmon needs ε₁ near −3.5 and a small ε₂."]}, "run_times": {"this_property": ["r²SCAN single point with independent-particle optics (4 atoms, 16×16×16 k-mesh, 60 bands, k·p interpolation between the k-points, spin-polarised): 76 s on 4 vCPUs (AMD EPYC)."]}}